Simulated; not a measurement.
{"material": "amorphous Sn₅₅Zn₃₀In₁₅ oxide", "family": "amorphous oxide semiconductors", "design": {"base": "Sn", "second": "In", "second_percent": 15, "third": "Zn", "third_percent": 30, "fourth": null, "fourth_percent": 0}, "nominal_atomic_percent": {"In": 5.71, "O": 61.9, "Sn": 20.95, "Zn": 11.43}, "method": "The learned potential PET-MAD-S 1.6 cooled 6 melts of about 100 atoms (starting temperature 3300 to 3600 K) at 75 to 220 K/ps, with its pressure corrected to DFT's, to 45% of their starting temperature, and then to 300 K in a few ps. r²SCAN+rVV10 then relaxed each glass's atoms and volume at 0 K. Springs kept the hot anions from pairing. So fast a quench leaves more disorder than a real glass has, and the composition may really crystallise or unmix. VASP then calculated the cells in r²SCAN+rVV10 at one k-point, without spin. A cell counts as relaxed if no force is over 0.15 eV/Å. A learned potential proposes how the ions follow a strain or a field, and directions in which it slides are pinned. That can leave one cell's modulus a fifth too high. The moduli are Voigt's averages, an upper bound. Neighbours are counted within 1.32 times the cation's usual distance to its three nearest anions, and their means are over the cations. The mean bond length averages each kind of bond's median. The formation energy is from the elements' crystals and molecules, whose runs had their own cutoff and k-meshes, with no correction. The electrons' responses are plain r²SCAN's. ε∞ is from our DFT code, by perturbation theory on a 3×3×3 mesh, with the cells as VASP had relaxed them. The ions' part of κ is VASP's, with Born charges from a finite field at one k-point. The spectrum is VASP's, of independent electrons on a 3×3×3 mesh, with the empty bands raised by HSE06's shift. Tauc's line is fitted where α is 30,000 to 200,000 per cm, and no gap is given where it ends well below the cells' lowest transitions. The index is at 633 nm, from our DFT code's ε∞, with that spectrum's dispersion.", "check_against_measurements": {"summary": "Against measurements on dense films and bulk glasses of oxides and oxynitrides, this method's mean error, and its root-mean-square error in a change, were: density 1% low and 5% (45 cases); Young's modulus 18% low and 21% (29 cases); index 1% high and 3% (34 cases); dielectric constant κ 3% low and 37% (76 cases); Tauc gap 13% low and 23% (31 cases, and 1 with no value). Over amorphous materials of all sorts, they were 1% high and 2% for 50 bond lengths, and 1% high and 13% for 53 coordination numbers. No formation energy or thermal conductivity was compared. Those cases had ε∞ from VASP's finite field at one k-point, so the index and κ with our DFT code's ε∞ haven't been compared with measurements.", "properties": {"density": {"bar": "met", "least_change_taken_as_resolved": "12%"}, "Young's modulus": {"bar": "missed, with an error in a change of 21% (23% among films), against a bar of 11% and 64% for predicting no change", "least_change_taken_as_resolved": "26%"}, "refractive index": {"bar": "missed, with an error in a change of 4.1% among films, against a bar of 3.5% and 19% for predicting no change", "least_change_taken_as_resolved": "7%"}, "dielectric constant κ": {"bar": "missed, with an error in a change of 37% (45% among films), against a bar of 15% and 90% for predicting no change", "least_change_taken_as_resolved": "57%"}, "mean bond length": {"bar": "missed, with an error in a change of 2.7% among films, against a bar of 2% and 22% for predicting no change", "least_change_taken_as_resolved": "4%"}, "mean coordination number": {"bar": "missed, with an error in a change of 13% (15% among films), against a bar of 10% and 69% for predicting no change", "least_change_taken_as_resolved": "17%"}}}, "density_g_per_cm3": {"mean": 6.405, "standard_error": 0.052, "cells": 6}, "youngs_modulus_gpa": {"mean": 110.502, "standard_error": 5.042, "cells": 6}, "refractive_index": {"mean": 2.151, "standard_error": 0.01, "cells": 4}, "static_dielectric_constant": {"mean": 16.026, "standard_error": 0.496, "cells": 4}, "mean_coordination": {"mean": 5.362, "standard_error": 0.043, "cells": 6}, "mean_bond_length_angstrom": {"mean": 2.064, "standard_error": 0.006, "cells": 6}, "formation_energy_ev_per_atom": {"mean": -1.712, "standard_error": 0.006, "cells": 6}, "reuss_lower_bound_on_youngs_modulus_gpa": 100.482, "neighbours": {"In": {"O": {"number": 5.794, "median_distance_angstrom": 2.169}}, "O": {"In": {"number": 0.53, "median_distance_angstrom": 2.169}, "Sn": {"number": 1.938, "median_distance_angstrom": 2.061}, "Zn": {"number": 0.833, "median_distance_angstrom": 2.005}}, "Sn": {"O": {"number": 5.722, "median_distance_angstrom": 2.061}}, "Zn": {"O": {"number": 4.493, "median_distance_angstrom": 2.005}}}, "notes_on_the_results": {"remarks": ["1 of the 6 melts showed Bragg peaks at first, and ended amorphous only when cooled again, faster.", "HSE06's highest filled and lowest empty levels at Γ, which may be a defect's, lie 2.15, 1.97, 2.20, 2.22 eV apart in the cells. It puts the six levels on each side of the gap 1.16 eV further apart, on average, than r²SCAN does.", "No Tauc gap is given, since the fitted line ends below the cells' lowest transitions.", "The cells' own indices are 2.121, 2.159, 2.168, 2.157, and those cells' mean density is 6.457 g/cm³."]}, "run_times": ["r²SCAN response to a field in our DFT code, 4 runs (100 to 102 atoms): 30 to 31 s each on one H100."]}